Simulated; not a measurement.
{"formula": "Y8Pt3PTe4", "space_group": "R-3m", "property": "electric field gradients and quadrupole couplings", "method": {"name": "r²SCAN+rVV10", "program": "dft", "known_error": "In our tests on 74 crystals, 83 quadrupole couplings of various elements lay typically 10% from the measured ones, and within 25% four times in five, though small ones can be far off."}, "notes": ["The gradients are for atoms at rest. Vzz is the tensor's principal value of largest size. A site's number counts its element's sites in the structure's order.", "Spin–orbit coupling is left out, which can move the gradients at and beside Pt and Te. In our tests it moved some heavy elements' by next to nothing, and Bi's in Bi₂Se₃ by over half."], "caution": "Some of these results are doubtful; see the notes after them.", "values": {"sites": {"Y1": {"Vzz_1e21_V_per_m2": -2.38, "asymmetry": 0.0}, "Y2": {"Vzz_1e21_V_per_m2": 1.82, "asymmetry": 0.2}, "Pt": {"Vzz_1e21_V_per_m2": null}, "P": {"Vzz_1e21_V_per_m2": 0.51, "asymmetry": 0.0, "Vzz_axis": "along c"}, "Te1": {"Vzz_1e21_V_per_m2": 3.44, "asymmetry": 0.0}, "Te2": {"Vzz_1e21_V_per_m2": 6.42, "asymmetry": 0.27}}}, "structure": {"cell": {"a": 8.296, "c": 21.421}, "sites": [["Y", "6c", 0, 0, 0.2368], ["Y", "18h", 0.1672, 0.8328, 0.5712], ["Pt", "9d", 0.5, 0, 0.5], ["P", "3b", 0, 0, 0.5], ["Te", "3a", 0, 0, 0], ["Te", "9e", 0.5, 0, 0]], "relaxed_in": "r²SCAN+rVV10", "starting_structure": "a calculated one from the Alexandria database"}, "ground_state": {"method": "r²SCAN+rVV10", "program": "dft", "energy_above_hull_meV_per_atom": 84, "magnetic_order": "none"}, "notes_on_the_results": {"notes": ["In 10²¹ V/m², Vzz comes out as +6.38 (asymmetry 0.51) at Pt. That isn't given as a value, since it's what is left of large parts that cancel, on which our codes have disagreed.", "By Löwdin's projections, P's p orbital along the axis of Vzz holds 1.40 electrons, and the two across it 1.38 each on average. These counts move charge from anions to cations, so they compare only between sites with like neighbours, and to about 0.03 electron. In our tests an imbalance of under 0.2 electron followed the gradient poorly.", "At Y1, Y2, Te1 and Te2, a coarser mesh of k-points may change the gradient by up to a quarter, or by 0.04 × 10²¹ V/m² where it is small."]}, "run_times": {"this_property": ["r²SCAN+rVV10 single point with electric field gradients, 2 runs (16 atoms): 28 s (6×6×6 k-mesh) and 29 s (448 k-points) on 16 vCPUs (Intel Xeon).", "r²SCAN+rVV10 single point (16 atoms, 8×8×8 k-mesh): 40 s on 16 vCPUs (Intel Xeon).", "Together these used 26 vCPU-minutes."]}}